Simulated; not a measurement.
{"material": "amorphous SiO₂/largely crystalline HfO₂ with an oxide layer of 75% Sn and 25% La", "family": "dipole layers between amorphous silica and largely crystalline hafnia", "design": {"dopant": "Sn", "codopant": "La", "share": 25}, "added_cations_1e14_per_cm2": {"La": 1.81, "Sn": 5.44}, "method": "Learned potentials made this structure. NEP89 quenched the two films, and PET-MAD relaxed them, and then, with every mass set to 25 u, melted the middle of the stack at 5000 K, held it at 3200 K for 4.5 ps, cooled it to 1400 K in 9 ps and then to 100 K, and relaxed it. r²SCAN at 500 eV (PAW, Γ point, dipole correction) then relaxed it for up to 12 steps, towards 0.12 eV/Å. Atoms tagged 0 stayed where the potentials put them, and those tagged 2 moved as one body. The undoped stacks' and crystalline oxides' values were calculated beforehand in the DFT code, with the same PAW files. A threshold shift is the vacuum step of a blank, which is the same stack with a layer of HfO₂, less this stack's.", "check_against_measurements": "This method missed its check: for six elements, differences between mean shifts were 0.32 V off, where 0.25 was allowed and predicting no change gives 0.44. That supports a large change's direction, and not its size. The other quantities are unchecked. No measured shift was compared for Sn.", "limits": "There is no silicon channel, gate metal or fixed charge, and the layer was put at the interface by hand. The potentials have no explicit long-range electrostatics. PET-MAD's energies favour large dipoles more than r²SCAN's do, so it probably exaggerates differences between layers. The slab's free faces can set its gap. The melt's height is fixed by an assumed volume for each oxide, which the added thickness mostly repeats.", "note": "This is one small glass. Its step scatters from glass to glass by 0.6 to 1.2 V, depending on the layer, so only the mean of many is a prediction. A state's shares are as the DFT code divides it among the atoms, and another division would give other shares.", "zero_of_the_shifts": "The blank only adds HfO₂ to HfO₂, which should shift nothing, yet its vacuum step lies 0.26 ± 0.05 V from that of the stack with no layer, for an unknown cause. So the zero of these shifts is unsure by about that much, and those from the blank were mostly more negative than the measured ones. This layer's mean shift is negative from the blank and positive from the stack with no layer, so the calculation doesn't show which way it moves a threshold.", "threshold_shift_of_all_cells_V": {"mean": -0.218, "standard_error": 0.074, "cells": 124, "mean_from_the_stack_with_no_layer": 0.048}, "r2SCAN": {"vacuum_step_hafnia_less_silica_eV": -3.391, "slab_gap_eV": 0.369, "highest_filled_state_shares": {"O": 0.93, "Si": 0.06, "Hf": 0.0, "Sn": 0.0, "La": 0.0}, "lowest_empty_state_shares": {"O": 0.58, "Si": 0.03, "Hf": 0.05, "Sn": 0.32, "La": 0.02}, "threshold_shift_V": 2.096, "largest_force_left_eV_per_angstrom": 0.088, "dopants": {"La": {"effective_coordination_number": 2.9, "oxygen_bond_angstrom": 2.271, "share_of_its_oxygens_on_Si": 0.5, "share_of_its_oxygens_on_Hf": 0.5}, "Sn": {"effective_coordination_number": 4.87, "oxygen_bond_angstrom": 2.012, "share_of_its_oxygens_on_Si": 0.56, "share_of_its_oxygens_on_Hf": 0.52}}, "Si_O_Si_bridges": 40, "oxygens_on_one_Si": 17, "O_O_bonds": 0}, "structure_from_the_learned_potentials": {"cell_angstrom": [10.5, 10.5, 29.0], "elements": "O O Si O O O O Si O O O Si O O O Si O Si Si O O O O O O O Si O Si Si O O O Si O O Si O Si O Si O O O O Si O O Si O Si O O O O Si O O Si O O Si Si O O Si Si O Si Si O O O O Hf O O O O O O O O O Hf Hf O Hf Hf O O Hf O Hf O O O Hf O Hf Hf O O O O O O Hf Hf O O O Hf Hf O O Hf O Hf O O Hf O O O Hf O O O O Hf Hf O Hf O O O Hf O O O O Hf Hf O O O O O Sn O O Sn O O Sn O Sn La Sn O O O O Sn La O", "tags": "10001001100001100100101100100110101011111001100111110011100001001111001122121112221222121112211211212121222122111212121122221221111222112111212111111111111111111111111", "positions_angstrom": [[6.422, 9.065, 9.768], [10.329, 9.98, 5.296], [3.38, 1.358, 5.999], [6.757, 5.049, 8.193], [0.778, 9.185, 9.751], [6.169, 8.656, 5.495], [4.841, 9.188, 7.678], [6.23, 0.374, 13.993], [2.133, 5.531, 13.867], [3.032, 5.545, 5.07], [8.821, 7.913, 5.372], [7.364, 7.682, 6.039], [7.902, 3.769, 6.224], [8.096, 7.023, 9.822], [3.0, 1.948, 10.269], [0.332, 0.782, 6.114], [10.494, 8.426, 7.404], [4.16, 2.127, 9.026], [10.331, 9.633, 8.493], [9.469, 2.91, 8.22], [8.562, 4.582, 10.056], [4.723, 3.605, 8.82], [6.934, 5.216, 13.186], [5.162, 0.835, 9.37], [10.488, 4.592, 6.516], [1.016, 7.548, 5.105], [9.056, 3.06, 9.747], [3.54, 8.05, 5.733], [9.413, 3.357, 6.659], [5.919, 4.754, 12.02], [1.31, 2.08, 12.64], [0.295, 0.471, 7.717], [10.335, 3.047, 10.8], [10.304, 8.426, 5.774], [0.359, 6.364, 16.138], [1.853, 0.997, 5.678], [0.343, 9.593, 11.25], [9.479, 8.829, 11.711], [2.625, 2.595, 11.702], [6.252, 3.176, 11.919], [10.256, 1.701, 12.277], [9.912, 2.078, 5.792], [6.963, 6.157, 5.735], [6.169, 5.563, 10.667], [0.804, 4.926, 9.001], [3.625, 4.202, 5.837], [1.872, 6.428, 7.236], [1.564, 9.417, 12.371], [7.723, 8.427, 9.096], [3.958, 9.12, 10.298], [7.365, 5.587, 9.584], [8.824, 2.464, 12.674], [3.558, 1.579, 7.606], [3.666, 2.724, 5.147], [2.346, 4.163, 11.473], [5.014, 9.724, 9.227], [5.103, 9.816, 13.629], [4.324, 0.111, 5.532], [2.386, 6.914, 5.752], [5.187, 4.408, 6.204], [7.48, 7.823, 7.638], [7.534, 6.358, 14.104], [4.714, 9.126, 6.076], [2.556, 3.998, 7.06], [6.964, 6.154, 15.668], [7.452, 2.109, 11.839], [3.729, 5.391, 13.906], [10.347, 0.633, 11.058], [6.7, 4.818, 6.581], [1.29, 4.928, 7.472], [0.994, 7.405, 18.844], [8.809, 9.621, 9.02], [6.422, 5.67, 23.865], [1.172, 8.424, 22.105], [4.404, 1.136, 19.905], [1.164, 5.697, 21.913], [5.114, 8.103, 17.023], [1.991, 8.171, 14.939], [1.161, 4.543, 18.123], [4.676, 8.426, 22.093], [4.675, 0.451, 21.908], [6.423, 0.42, 23.861], [8.046, 10.15, 18.295], [2.92, 5.672, 23.859], [9.925, 9.544, 22.402], [8.171, 1.707, 23.498], [3.101, 2.297, 19.013], [8.171, 6.956, 23.495], [1.238, 9.397, 19.556], [3.096, 9.83, 20.284], [0.949, 0.584, 18.683], [4.672, 1.709, 23.491], [4.671, 3.175, 22.102], [8.304, 4.172, 19.266], [6.388, 7.308, 19.347], [9.922, 8.109, 23.93], [8.33, 4.26, 17.295], [8.258, 8.103, 19.08], [6.42, 8.112, 23.917], [4.99, 5.824, 19.822], [4.672, 6.961, 23.486], [6.173, 1.941, 19.774], [6.42, 2.861, 23.926], [6.557, 4.541, 20.254], [1.168, 3.172, 22.102], [9.919, 5.667, 23.865], [8.178, 8.421, 22.104], [2.403, 0.759, 17.301], [9.917, 4.291, 22.395], [9.919, 2.859, 23.922], [3.073, 5.938, 16.81], [10.023, 4.295, 20.33], [7.748, 0.803, 19.89], [2.919, 4.292, 22.395], [8.513, 7.934, 17.177], [2.925, 8.111, 23.916], [3.033, 4.052, 17.942], [9.925, 0.419, 23.874], [1.221, 10.038, 14.41], [8.76, 2.188, 18.906], [2.92, 2.86, 23.922], [2.925, 9.544, 22.391], [8.178, 0.445, 21.917], [4.673, 5.696, 21.909], [9.76, 9.223, 20.206], [1.17, 1.708, 23.494], [2.926, 0.42, 23.859], [5.001, 4.941, 17.958], [3.747, 7.325, 19.456], [2.969, 4.823, 20.037], [0.966, 5.579, 19.744], [6.422, 4.293, 22.396], [8.168, 3.168, 22.102], [1.169, 6.958, 23.494], [2.894, 0.488, 15.138], [9.076, 5.966, 14.514], [8.169, 5.696, 21.913], [8.908, 6.064, 16.69], [2.892, 2.63, 16.485], [4.463, 6.757, 14.438], [1.168, 0.449, 21.913], [4.42, 5.214, 12.434], [6.429, 9.544, 22.391], [4.848, 8.778, 18.814], [5.748, 1.633, 14.886], [7.348, 7.811, 13.462], [6.942, 0.699, 12.498], [4.359, 0.216, 18.132], [2.365, 9.177, 17.697], [0.505, 6.711, 14.062], [7.586, 10.344, 14.806], [0.554, 0.365, 16.167], [8.644, 9.343, 13.395], [10.059, 0.517, 13.564], [3.788, 2.292, 12.789], [0.667, 4.912, 10.916], [10.131, 8.549, 14.446], [5.042, 6.283, 16.323], [8.963, 0.956, 16.714], [1.85, 7.459, 16.879], [6.261, 9.769, 20.201], [0.14, 6.343, 12.108], [9.058, 6.175, 18.915], [4.31, 4.254, 14.928], [3.879, 2.256, 14.736], [3.967, 8.472, 12.354], [7.94, 2.012, 10.284]]}, "structure_after_r2SCAN": {"cell_angstrom": [10.5, 10.5, 29.0], "elements": "O O Si O O O O Si O O O Si O O O Si O Si Si O O O O O O O Si O Si Si O O O Si O O Si O Si O Si O O O O Si O O Si O Si O O O O Si O O Si O O Si Si O O Si Si O Si Si O O O O Hf O O O O O O O O O Hf Hf O Hf Hf O O Hf O Hf O O O Hf O Hf Hf O O O O O O Hf Hf O O O Hf Hf O O Hf O Hf O O Hf O O O Hf O O O O Hf Hf O Hf O O O Hf O O O O Hf Hf O O O O O Sn O O Sn O O Sn O Sn La Sn O O O O Sn La O", "tags": "10001001100001100100101100100110101011111001100111110011100001001111001122121112221222121112211211212121222122111212121122221221111222112111212111111111111111111111111", "positions_angstrom": [[6.414, 9.056, 9.775], [10.329, 9.98, 5.296], [3.38, 1.358, 5.999], [6.757, 5.049, 8.193], [0.815, 9.2, 9.723], [6.169, 8.656, 5.495], [4.841, 9.188, 7.678], [6.301, 0.358, 13.977], [2.197, 5.524, 13.886], [3.032, 5.545, 5.07], [8.821, 7.913, 5.372], [7.364, 7.682, 6.039], [7.902, 3.769, 6.224], [8.108, 7.029, 9.828], [3.004, 1.906, 10.249], [0.332, 0.782, 6.114], [10.494, 8.426, 7.404], [4.186, 2.155, 8.998], [10.331, 9.633, 8.493], [9.469, 2.91, 8.22], [8.557, 4.584, 10.073], [4.723, 3.605, 8.82], [6.997, 5.228, 13.124], [5.2, 0.854, 9.354], [10.488, 4.592, 6.516], [1.016, 7.548, 5.105], [9.075, 3.079, 9.742], [3.54, 8.05, 5.733], [9.413, 3.357, 6.659], [5.964, 4.737, 11.976], [1.365, 2.084, 12.642], [0.295, 0.471, 7.717], [10.359, 3.07, 10.81], [10.304, 8.426, 5.774], [0.466, 6.405, 16.057], [1.853, 0.997, 5.678], [0.403, 9.616, 11.214], [9.552, 8.841, 11.692], [2.666, 2.585, 11.656], [6.307, 3.159, 11.929], [10.308, 1.738, 12.25], [9.912, 2.078, 5.792], [6.963, 6.157, 5.735], [6.179, 5.578, 10.646], [0.771, 4.95, 8.992], [3.625, 4.202, 5.837], [1.872, 6.428, 7.236], [1.626, 9.451, 12.33], [7.722, 8.427, 9.093], [3.948, 9.163, 10.25], [7.376, 5.597, 9.562], [8.875, 2.492, 12.678], [3.558, 1.579, 7.606], [3.666, 2.724, 5.147], [2.392, 4.162, 11.463], [5.032, 9.758, 9.196], [5.168, 9.821, 13.596], [4.324, 0.111, 5.532], [2.386, 6.914, 5.752], [5.187, 4.408, 6.204], [7.48, 7.823, 7.638], [7.642, 6.367, 14.009], [4.714, 9.126, 6.076], [2.556, 3.998, 7.06], [7.088, 6.164, 15.58], [7.514, 2.105, 11.834], [3.79, 5.391, 13.871], [10.395, 0.655, 11.052], [6.7, 4.818, 6.581], [1.29, 4.928, 7.472], [1.146, 7.416, 18.737], [8.815, 9.619, 9.04], [6.577, 5.644, 23.756], [1.327, 8.398, 21.996], [4.54, 1.142, 19.804], [1.318, 5.67, 21.804], [5.256, 8.089, 16.937], [2.092, 8.218, 14.86], [1.267, 4.536, 18.007], [4.83, 8.4, 21.984], [4.829, 0.425, 21.799], [6.577, 0.394, 23.752], [8.218, 10.154, 18.203], [3.074, 5.645, 23.75], [10.079, 9.518, 22.293], [8.325, 1.681, 23.389], [3.255, 2.314, 18.917], [8.326, 6.93, 23.386], [1.396, 9.4, 19.463], [3.254, 9.832, 20.188], [1.116, 0.592, 18.628], [4.827, 1.682, 23.383], [4.825, 3.148, 21.994], [8.44, 4.18, 19.177], [6.541, 7.287, 19.246], [10.076, 8.082, 23.821], [8.435, 4.285, 17.219], [8.406, 8.099, 18.994], [6.574, 8.085, 23.808], [5.124, 5.814, 19.707], [4.826, 6.935, 23.378], [6.321, 1.91, 19.694], [6.574, 2.835, 23.817], [6.687, 4.526, 20.16], [1.322, 3.146, 21.993], [10.074, 5.641, 23.756], [8.332, 8.395, 21.996], [2.545, 0.768, 17.216], [10.072, 4.264, 22.286], [10.073, 2.833, 23.814], [3.197, 5.981, 16.78], [10.171, 4.259, 20.232], [7.908, 0.793, 19.785], [3.073, 4.266, 22.286], [8.607, 7.917, 17.1], [3.08, 8.084, 23.807], [3.154, 4.072, 17.831], [10.08, 0.392, 23.765], [1.319, 10.088, 14.324], [8.883, 2.208, 18.818], [3.074, 2.834, 23.813], [3.08, 9.517, 22.282], [8.332, 0.419, 21.808], [4.828, 5.67, 21.8], [9.917, 9.211, 20.117], [1.325, 1.681, 23.385], [3.081, 0.393, 23.75], [5.141, 4.934, 17.848], [3.904, 7.338, 19.387], [3.1, 4.832, 19.911], [1.065, 5.572, 19.613], [6.576, 4.266, 22.288], [8.323, 3.141, 21.993], [1.323, 6.932, 23.385], [3.0, 0.504, 15.086], [9.193, 5.978, 14.412], [8.324, 5.669, 21.804], [9.026, 6.073, 16.583], [2.976, 2.648, 16.404], [4.536, 6.758, 14.386], [1.322, 0.423, 21.804], [4.47, 5.186, 12.412], [6.583, 9.517, 22.282], [5.0, 8.774, 18.715], [5.831, 1.645, 14.837], [7.45, 7.827, 13.396], [7.056, 0.676, 12.501], [4.52, 0.223, 18.045], [2.523, 9.189, 17.618], [0.612, 6.779, 13.989], [7.643, 10.326, 14.806], [0.679, 0.396, 16.119], [8.719, 9.38, 13.358], [10.102, 0.555, 13.566], [3.851, 2.301, 12.732], [0.728, 4.919, 10.892], [10.223, 8.598, 14.411], [5.167, 6.277, 16.225], [9.085, 1.017, 16.574], [1.971, 7.492, 16.772], [6.443, 9.736, 20.111], [0.314, 6.418, 12.042], [9.246, 6.177, 18.851], [4.394, 4.266, 14.902], [3.971, 2.268, 14.659], [4.097, 8.449, 12.234], [8.003, 1.994, 10.291]]}, "run_times": ["melt and quench of 2 cells with the learned potential PET-MAD, 64 runs (167 atoms): 2,199 to 6,487 s each on 4 vCPUs (AMD EPYC, Intel Xeon).", "r²SCAN relaxation, 127 runs (167 atoms): 126 to 1,233 s each on 16 vCPUs (AMD EPYC, Intel Xeon).", "HSE06 single point, 4 runs (167 atoms): 661 to 1,401 s each on 16 vCPUs (AMD EPYC, Intel Xeon)."]}